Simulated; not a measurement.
{"formula": "Ba2LaCrO6", "space_group": "C2/m", "property": "band gap and magnetic moments under pressure", "method": {"name": "r²SCAN+U (U = 1 eV on Cr), from cells of slightly less and more volume with the shape and atoms relaxed, at 0 K", "program": "dft", "known_error": "In our tests of r²SCAN on nine mostly stiff crystals without moments, the gap's dE/d ln V was on average 1.0 eV from the measured one and its dE/dP 7 meV per GPa, though a soft crystal's error per GPa can be many times that, and those tests say nothing of a magnet's slopes."}, "notes": ["The remaining notes are on the crystal's structure and ground state.", "r²SCAN+U can choose the wrong magnetic order, or give one to a crystal that really has none.", "With a U, an order of the d orbitals can distort a crystal far more than it really does."], "caution": "Some of these results are doubtful; see the notes after them.", "structure": {"cell": {"a": 10.339, "b": 5.921, "c": 5.987, "beta": 124.99}, "sites": [["Ba", "4i", 0.247, 0, 0.7451], ["La", "2a", 0, 0, 0], ["Cr", "2d", 0, 0.5, 0.5], ["O", "4i", 0.2755, 0, 0.2432], ["O", "8j", 0.0173, 0.2764, 0.3001]], "relaxed_in": "r²SCAN+U (U = 1 eV on Cr)", "starting_structure": "a calculated one from the Alexandria database"}, "values": {"gap_slope_with_pressure_meV_per_GPa": null, "gap_slope_with_log_volume_eV": null, "least_direct_gap_slope_with_log_volume_eV": null, "log_moment_slope_with_log_volume": 0.71, "hydrostatic_bulk_modulus_GPa": 133}, "ground_state": {"method": "r²SCAN+U", "program": "dft", "energy_above_hull_meV_per_atom": 146, "band_gap_eV": 0.39, "magnetic_order": "ferromagnetic"}, "notes_on_the_results": {"notes": ["With 1% less and more volume (steps of 0.01 in ln V), and the shape and atoms relaxed, in the same magnetic order, the pressure changes by +1.36 and −1.31 GPa, which is a bulk modulus of 133 GPa. Each 1% of volume changes a by 0.37%, b by 0.31% and c by 0.31%, and the angles too.", "The r²SCAN+U gap changes by +24 meV when squeezed and by −18 meV when stretched. Those make no single slope. The squeezed side alone gives a dE/d ln V of −2.41 eV and the stretched side −1.81, and neither counts as a result.", "The least direct gap changes by +36 meV when squeezed and by −27 meV when stretched. Those make no single slope. The squeezed side alone gives a dE/d ln V of −3.55 eV and the stretched side −2.73, and neither counts as a result.", "The integral of the spin density's size, which is 0.14 μB per atom, changes by −0.68% when squeezed and by +0.74% when stretched, so d ln m/d ln V is 0.71. The net moment doesn't change.", "Its elastic constants didn't settle whether the structure is mechanically stable, and these results are for it with its symmetry kept.", "The remaining notes are on the crystal's structure and ground state.", "The crystal's relaxation began in space group Fm-3m with 10 atoms in the primitive cell, and didn't keep that symmetry.", "In our tests on oxides of tetravalent or pentavalent Cr, so narrow a gap in r²SCAN with a U was typically a quarter of HSE06's. So it may be several times too narrow, though the only one that we could set against measurement was too wide."]}, "run_times": {"this_property": ["r²SCAN+U relaxation in a fixed cell, 9 runs (20 atoms, 147 k-points, spin-polarised): from 37 s (3 steps) to 2.6 min (5 steps) on 16 vCPUs, summing to 11 min.", "r²SCAN+U single point, 3 runs (10 atoms, spin-polarised): from 15 s (240 k-points) to 17 s (280 k-points) on 16 vCPUs (Intel Xeon), summing to 48 s.", "r²SCAN+U single point with band energies, 3 runs (10 atoms, spin-polarised): from 13 s (280 k-points, bands at 77 k-points) to 21 s (240 k-points, bands at 75 k-points) on 16 vCPUs, summing to 47 s.", "Together these used 3.4 vCPU-hours."]}}